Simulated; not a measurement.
{"formula": "UCm2N4", "space_group": "Pbam", "property": "orbital make-up of the electronic states", "method": {"name": "r²SCAN, with Löwdin's projections of the states", "program": "our DFT code", "known_error": "In our tests on 61 crystals, our DFT code and VASP agreed within 0.05 eV on a centre and 1 point on a share nine times in ten, but another choice of orbitals often changes a share by 10 to 60% of itself, and typically moves a centre by 0.1 eV, or by 0.3 for an early metal's d and 0.7 for a metal's p."}, "notes": ["Our DFT code projects the states on free atoms' orbitals, made orthogonal by Löwdin's method, and our own script averages over energy, so counts and shares are approximate.", "A shell's centre is the mean energy of the middle 80% of its filled states, over all its element's atoms, and its marks are the means around their 10% and 90% points. Its count includes its share of the bonds, so a formally empty shell has one too.", "What a shell has below the lowest energy that is counted, as in the 2s bands of N, O and F, is left out, so its count can be short.", "Energies are from the valence-band top, and states are counted down to −12 eV. A shell may have gaps between its marks, so its centre is a mean and needn't be a level. Weight in a distant band can pull a mark far out, and the centre too.", "In reality the 5f states of U and Cm are much changed by spin–orbit coupling and by correlation, which are left out, so their figures are only a rough guide.", "The shares of the highest filled and the lowest empty state are means over any states that are degenerate with them. Those within 0.3 eV can differ, since a flatter band nearby can outweigh that state.", "The rest of the states lies in shells that aren't named, such as most elements' outer s, or in no orbital, as between the atoms. Most metals' empty p shells aren't projected on, so their neighbours' counts and shares take in part of that weight.", "The d shells of U and Cm are wide enough to take in part of the neighbours' states, so their weight in the filled states can be too high.", "The remaining notes are on the crystal's structure and ground state.", "Nearly all the compounds of Cm from which the hull is built are copies of like elements' compounds, so a missing competing phase is likelier than usual.", "In our tests against measurement, r²SCAN bound U₂N₃ too strongly, by 0.12 to 0.15 eV per atom, though it had UN's formation energy right.", "The gap in r²SCAN is typically 20 to 30% too narrow, by our tests.", "With spin–orbit coupling a gap in r²SCAN is usually too narrow, so it needn't be nearer the real one than the gap without.", "r²SCAN can choose the wrong magnetic order, or give one to a crystal that really has none."], "caution": "The crystal's structure or ground state is in some doubt; see the notes after the results.", "structure": {"cell": {"a": 5.889, "b": 9.944, "c": 3.57}, "sites": [["U", "2a", 0, 0, 0], ["Cm", "4h", 0.0608, 0.3231, 0.5], ["N", "4g", 0.1409, 0.8094, 0], ["N", "4h", 0.2288, 0.0427, 0.5]], "relaxed_in": "r²SCAN", "starting_structure": "a guess, made by putting other elements into another crystal's structure, with its cell estimated from like compounds, by learned potentials and a fit to DFT's volumes"}, "values": {"filled_shells": {"U 6d": {"electrons_per_atom": 1.9, "centre_eV": -3.07, "lower_mark_eV": -4.4, "upper_mark_eV": -1.4}, "U 5f": {"electrons_per_atom": 2.6, "centre_eV": -1.48, "lower_mark_eV": -3.7, "upper_mark_eV": -0.5}, "Cm 6d": {"electrons_per_atom": 1.5, "centre_eV": -2.55, "lower_mark_eV": -7.6, "upper_mark_eV": -0.8}, "Cm 5f": {"electrons_per_atom": 7.1, "centre_eV": -1.83, "lower_mark_eV": -2.7, "upper_mark_eV": -1.0}, "N 2p": {"electrons_per_atom": 3.8, "centre_eV": -2.22, "lower_mark_eV": -3.8, "upper_mark_eV": -0.7}}, "shares_within_0.3_eV_of_the_valence_band_top_percent": {"N 2p": 54, "Cm 5f": 17, "U 5f": 17, "Cm 6d": 6, "U 6d": 1, "the rest": 5}, "shares_within_0.3_eV_of_the_conduction_band_bottom_percent": {"U 5f": 81, "Cm 6d": 10, "Cm 5f": 4, "N 2p": 3, "U 6d": 1, "the rest": 1}, "shares_of_the_highest_filled_state_percent": {"N 2p": 52, "U 5f": 32, "Cm 5f": 10, "the rest": 6}, "shares_of_the_lowest_empty_state_percent": {"U 5f": 78, "Cm 6d": 13, "Cm 5f": 4, "N 2p": 3, "the rest": 1}}, "ground_state": {"method": "r²SCAN", "program": "our DFT code", "energy_above_hull_meV_per_atom": 0, "magnetic_order": "antiferromagnetic"}, "notes_on_the_results": {"notes": ["The remaining notes are on the crystal's structure and ground state.", "The ground state's band edges weren't searched for again with spin–orbit coupling, so its gap with that may be too wide."]}, "run_times": {"this_property": ["Our DFT code, r²SCAN single point with density of states (28 atoms, 60 k-points, 480-point k-mesh for the density of states, spin-polarised): 1.9 min on 16 vCPUs (Intel Xeon)."]}}